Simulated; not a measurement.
{"formula": "Rb2DyYTe4", "space_group": "P2/m", "property": "relaxed structure and formation energy", "method": {"name": "r²SCAN+rVV10", "program": "our DFT code"}, "notes": ["A learned potential took the relaxation's first steps, and DFT finished it. No distortion of lower symmetry was looked for, except any that an order of spins or orbitals brings, so the crystal may be unstable against one.", "The values with spin–orbit coupling rest on a further run, with no atom moved. All the others leave it out. In our tests on six compounds, our DFT code and VASP differed by 0.01 eV per atom on average in the coupling's effect on the formation energy.", "The hull is built from a list of measured and predicted phases of these elements, in the same method. Most of those were relaxed by a learned potential and then loosely by DFT, which in a few left the potential's cell as it was.", "A label such as Rb1 counts that element's sites, in the structure's order.", "The formation energy is relative to bcc Rb, hcp Dy (taken without spin, though weak 5d moments would lower that metal by about 20 meV per atom in r²SCAN with 4f frozen), hcp Y (ferromagnetic in r²SCAN+rVV10, unlike the real metal; the moments lower that metal by about 40 meV per Y atom) and trigonal Te.", "Our list of phases has no other structure of this formula, so none was compared.", "Dy is calculated as trivalent, with its 4f electrons held in the core, so their moment and levels are left out. Its PAW file is pslibrary's, regenerated with an added f projector that was set by agreement with VASP.", "Holding 4f in the core leaves false steps in formation energy from one lanthanide to the next. The energy above the hull mostly cancels these steps. A frozen 4f shell overstates the lanthanides' contraction. In our r²SCAN tests against measured cells, insulators' volumes were typically 2% too large with Pr or Nd and 1 to 2% too small with Dy to Tm, against 0.5% too large with Y, La or Lu.", "The gap in r²SCAN+rVV10 is typically 20 to 30% too narrow, by our tests.", "With spin–orbit coupling a gap in r²SCAN+rVV10 is usually too narrow, so it needn't be nearer the real one than the gap without.", "Its values with spin–orbit coupling are our DFT code's without it, plus the changes that VASP finds in r²SCAN, since our DFT code can't add it with our PAW files that hold 4f electrons in the core."], "values": {"formation_energy_eV_per_atom": -1.655, "energy_above_hull_meV_per_atom": 0, "band_gap_eV": 1.59, "gap_is_direct": true, "least_direct_gap_eV": 1.59, "density_g_per_cm3": 5.28, "volume_Å3_per_atom": 36.68, "magnetic_order_without_4f_moments": "none", "formation_energy_with_spin_orbit_eV_per_atom": -1.642, "band_gap_with_spin_orbit_eV": 1.29, "least_direct_gap_with_spin_orbit_eV": 1.29, "dimensions_of_bonding": 3, "is_polar": false, "nearest_neighbours_Å": {"Dy–Te": 3.09, "Y–Te": 3.1, "Rb–Te": 3.61}, "neighbours": {"Rb1": "6 Te at 3.61 Å [RbTe₆ octahedron, angles 77 to 103°]", "Rb2": "6 Te at 3.61 Å [RbTe₆ octahedron, angles 77 to 103°]", "Dy": "6 Te at 3.09 Å [DyTe₆ octahedron]", "Y": "6 Te at 3.10 Å [YTe₆ octahedron]", "Te1": "2 Dy at 3.09 Å, 1 Y at 3.10 Å and 3 Rb at 3.61 Å", "Te2": "1 Dy at 3.09 Å, 2 Y at 3.10 Å and 3 Rb at 3.61 Å"}, "lowest_mixture_of_other_formulas": [{"formula": "RbDyTe2", "space_group": "R-3m", "share_of_atoms": 0.5, "formation_energy_eV_per_atom": -1.65, "structure_is_by_analogy": true}, {"formula": "RbYTe2", "space_group": "R-3m", "share_of_atoms": 0.5, "formation_energy_eV_per_atom": -1.66, "structure_is_by_analogy": true}], "energy_above_that_mixture_meV_per_atom": 0}, "structure": {"cell": {"a": 7.763, "b": 4.482, "c": 8.822, "beta": 107.06}, "sites": [["Rb", "1a", 0, 0, 0], ["Rb", "1e", 0.5, 0.5, 0], ["Dy", "1f", 0, 0.5, 0.5], ["Y", "1g", 0.5, 0, 0.5], ["Te", "2m", 0.2333, 0, 0.7017], ["Te", "2n", 0.2654, 0.5, 0.298]], "relaxed_in": "r²SCAN+rVV10", "before_relaxation": {"source": "a calculated one from the Alexandria database", "space_group": "P2/m", "cell": {"a": 7.839, "b": 4.528, "c": 8.94, "beta": 106.98}, "sites": [["Rb", "1a", 0, 0, 0], ["Rb", "1e", 0.5, 0.5, 0], ["Dy", "1f", 0, 0.5, 0.5], ["Y", "1g", 0.5, 0, 0.5], ["Te", "2m", 0.2327, 0, 0.6993], ["Te", "2n", 0.2665, 0.5, 0.3005]]}}, "notes_on_the_results": {"notes": ["Through its 6 Te, Dy shares edges with 2 Dy and 4 Y. Through its 6 Te, Y shares edges with 4 Dy and 2 Y. That count leaves out Rb.", "No moments survive from a start with parallel spins.", "The band gap is direct, at Γ. The conduction bands are as low at the zone-boundary point k = (0.5, 0.5, −0.5), to within 0.01 eV. Here k is in the reciprocal axes of the conventional cell.", "In VASP's r²SCAN, the gap with spin–orbit coupling is 1.34 eV, against 1.64 eV without it. Its band edges weren't searched for again with spin–orbit coupling, so its gap with that may be too wide."], "on_the_method": {"known_error": "On compounds with a large volume per atom in our tests, it missed measured formation enthalpies by 0.06 eV per atom and volumes by 1.7% on average. Its competing phases and elements may have used any of our builds. Put on one zero, their energies agreed within 0.13 meV per atom in nine of ten, but about one magnetic run in fifty ended in another state."}}, "run_times": {"relaxation_and_ground_state": ["The learned potential PET-OMat, first guess at the structure, which DFT may not use (8 atoms): 7 s on 4 vCPUs (AMD EPYC).", "Our DFT code, r²SCAN+rVV10 single point (8 atoms, 32 k-points, spin-polarised): 26 s on 4 vCPUs (Intel Xeon).", "Our DFT code, r²SCAN+rVV10 relaxation (8 atoms, 32 k-points, 6 steps): 29 s on 4 vCPUs (Intel Xeon).", "Our DFT code, r²SCAN+rVV10 relaxation (8 atoms, 140 k-points, 3 steps): 18 s on 16 vCPUs (Intel Xeon).", "Our DFT code, r²SCAN+rVV10 single point with band energies (8 atoms, 32 k-points, bands at 88 k-points): 8 s on 16 vCPUs (Intel Xeon).", "Our DFT code, r²SCAN+rVV10 single point with band energies (8 atoms, 32 k-points, bands at 19 k-points): 54 s on 4 vCPUs (Intel Xeon)."]}}